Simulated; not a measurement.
{"defect": "C in place of O", "place": "1.5 Å from the electrode's outer plane at interface 1", "stack": "monoclinic HfO₂(001) between Ti₃AlC(001) electrodes", "series": ["C in place of O, in a stack of monoclinic HfO₂(001) between Ti₃AlC(001) electrodes, by its depth", "Impurities in place of O at interface 1, in a stack of monoclinic HfO₂(001) between Ti₃AlC(001) electrodes, by the element", "C in place of O at the interface, for monoclinic HfO₂ between electrodes, by the electrode"], "model": "The clean cell has 276 atoms and an area of 132 Å², with sides of 11.5 and 11.6 Å. It repeats the electrode and the oxide with no vacuum, so it's a shorted capacitor with two interfaces, whose outer planes of metal are 18.8 Å apart. The electrode is 5 atomic planes of cubic antiperovskite Ti₃AlC(001), ending in its planes of Ti and Al, as a stand-in for TiAlC. It's strained by −1.7% and −3.0% in the plane, to fit the oxide, which has r²SCAN's lattice. The oxide has its exact formula, with no further oxygen for the electrode. From interface 1 to 2, its planes of 10 cations have 10, 20, 20, 20, 20, 20 and 10 O atoms before, between and after them. The learned potential PET-MAD annealed its faces from 2200 K, with springs that kept the electrode whole and the layers from mixing. r²SCAN took the lowest of 2 such stacks, tried 14 local disturbances on it (none of the last round lowered it by over 0.06 eV), and relaxed its atoms and period. It is one model, and a real interface has many structures.", "method": "Plane-wave PAW DFT, with waves that fade out about a cutoff of 510 eV and end at 561, a shifted 2×2×1 k-mesh and 0.2 eV of Gaussian smearing, extrapolated to none. The meta-GGA r²SCAN relaxed all the atoms. The screened hybrid HSE06, the meta-GGA LAK and the GGA PBEsol are single points on its structures. Each functional's last run had a search for lower electronic states, and a free spin unless a note says otherwise. A hybrid gives the oxide the widest gap of these, and is the least suited to the metal. The learned potential PET-MAD relaxed 29 starts at this site. r²SCAN relaxed 3 of the resulting forms. Before r²SCAN's lowest form was chosen, another learned potential relaxed 64 distortions of the best so far, and r²SCAN relaxed 2 of the new forms that it gave. The lattice is the clean stack's. Every formation energy includes r²SCAN's step to a 4×4×1 mesh, which is −0.01 eV. The oxide's band edges are its bulk's in the same functional, lined up by the potential at its inner atoms. The cell is neutral, so any charge on the defect comes from the electrodes, whose Fermi level sets it. Every value is for this cell's 7.5 × 10¹³ defects per cm², with no correction to a lone defect. Inside the oxide that density favours smaller charges, lowers a positive defect's levels and raises a negative one's. No value has vibrations or temperature.", "known_errors": "Against 10 measured barriers for electrons, in stacks with stoichiometric interfaces, HSE06 was 1.34 eV off on average (42% of their size), mostly too low. That failed our check, as it did no better between like cases than predicting no change. Against 8 measured barriers for electrons, in stacks with oxidised interfaces, HSE06 was 0.80 eV off on average (25% of their size), mostly too low. That failed our check, as it did no better between like cases than predicting no change. A defect's shift of the barrier had the measured sign in 9 of 9 cases in HSE06, as a median over sites, though 7 of those medians were under 0.1 eV. No formation energy or size of a shift was checked. Where this model's barriers differ from a real gate's, a defect inside the oxide can take another charge there, and its energy differs by about its charge times that. In r²SCAN, doubling the cell's area (at one k-point) lowered the formation energies of charged defects inside the oxide by 0.07 to 0.21 eV in HfO₂ (four cases, averaging 3.5% of their mean size) and by 0.4 to 0.5 eV in SiO₂ (three, 23%). It moved two in amorphous Al₂O₃ by −0.1 and +0.7 eV, the second of which had rebuilt the small cell's glass, and two at an interface by up to 0.06 eV. A harder search, from other random starts, agreed within 0.02 eV in 22 of 23 sampled cases, and lowered one O vacancy in a glass by 1.4 eV (23%). Both used only PET-MAD. Further starts from another learned potential lowered 5 of 50 cases by over 0.1 eV, by a median of 0.4 eV (19%) and up to 4.8, and the method says whether this case had those. No search annealed, so a lower form can still be missed, above all in a glass.", "notes": ["In PBEsol the oxide's inner atoms hold a little charge at the Fermi level, in the tails of the electrode's states or in states of their own.", "With a free spin HSE06 makes a false magnet of this electrode (0.12 μB on its average atom), so its values here have no spin.", "In LAK and r²SCAN the spins of far atoms differ from the clean stack's, which adds noise to that energy."], "conventions": "A formation energy exchanges atoms with graphite and O₂ molecules. A solid element has its r²SCAN structure and no spin. Edges and peaks count from the Fermi level, and the near atoms' places from the defect, with z rising through the oxide from interface 1 to 2. The barrier runs from the Fermi level to the oxide's conduction edge. The bands' shift fades towards a far electrode because the two are shorted. The barrier's shift follows that of the bands back to the nearer interface, and a positive one raises the electrode's effective work function. A peak is one in the density of Kohn–Sham states on the oxide's atoms near the defect, between −5 and +2.8 eV, and isn't a charge transition level. An orbital of both spins that lay wholly on those atoms would count as two states.", "the_site_in_the_clean_stack_in_r²SCAN": [{"atom": "O105", "bonds_angstrom": ["Ti 1.96", "Hf 2.00", "Hf 2.09"], "bader_charge": -1.39}], "electron_barrier_of_the_clean_interface_eV": {"HSE06": 0.85, "LAK": 0.69, "r²SCAN": 0.57, "PBEsol": 0.41}, "agreement_of_the_functionals": {"formation_energy": "the same sign in all, with a spread of 0.22 eV, or 5% of its mean size", "shift_of_the_barrier": "the same sign in all, with a spread of 0.04 eV, or 23% of its mean size"}, "relaxed_structure": {"r²SCAN": {"bonds_angstrom": {"C277": {"Al87": 2.01, "Hf111": 2.11, "Ti95": 2.19, "Hf115": 2.2, "Ti81": 2.59}}, "new_bonds_between_host_atoms_angstrom": {"Hf111–O135": 2.54}, "broken_bonds_angstrom": {"Al87–Hf111": 3.72}, "largest_move_of_a_host_atom_angstrom": {"within 5 Å": 0.49, "beyond": 0.15}, "near_atoms_angstrom": {"C277": [0.0, 0.0, 0.0], "Al87": [-1.08, -0.8, -1.49], "Hf111": [-0.59, 1.36, 1.5], "Ti95": [1.72, -0.42, -1.29], "Hf115": [0.53, -1.71, 1.27], "Ti81": [-0.86, 2.03, -1.36], "O135": [0.16, -0.51, 3.05], "O101": [-1.26, 2.88, 0.4], "O121": [-1.39, -2.19, 1.88], "O120": [1.03, 2.33, 2.02], "Al93": [1.81, 2.18, -1.77], "O126": [-2.23, 0.64, 2.55], "O100": [0.6, -3.57, 0.2], "Ti67": [0.27, 0.68, -3.58], "O124": [2.39, -1.72, 2.39], "O97": [-3.63, -1.11, 0.37], "C80": [1.75, -0.68, -3.48]}}}, "other_minima_without_the_electronic_search": {"r²SCAN": [{"eV_higher": 0.52, "bonded_to": "three Ti, two Al and one Hf", "spin_in_the_oxide_muB": 0.1}, {"eV_higher": 0.57, "bonded_to": "two Hf, two Ti and one Al", "spin_in_the_oxide_muB": 0.2}, {"eV_higher": 0.97, "bonded_to": "three Ti, two Al and one Hf"}]}, "electrons": {"HSE06": {"oxide_edges_nearest_the_defect_in_the_clean_stack_eV": {"valence": -4.83, "conduction": 0.85}, "those_edges_as_the_layer_of_defects_shifts_them_eV": {"valence": -4.71, "conduction": 0.97}, "peaks_that_it_adds_in_that_gap": [{"eV": -4.13, "state": "filled", "states_on_the_near_atoms": 1.0, "mostly_on": ["C277", "Hf115"]}, {"eV": -3.56, "state": "filled", "states_on_the_near_atoms": 1.5, "mostly_on": ["C277"]}, {"eV": -0.86, "state": "filled", "states_on_the_near_atoms": 0.4, "mostly_on": ["Hf115", "C277", "O100"]}], "bader_electrons_gained_by_the_electrode": -1.21, "bader_charges": {"C277": -2.33, "Al87": 0.0, "Hf111": 2.46, "Ti95": 1.04, "Hf115": 2.32, "Ti81": 1.35}, "their_changes_from_the_clean_stack": {"Al87": 0.96, "Hf111": 0.28, "Ti95": -0.24, "Hf115": -0.37, "Ti81": 0.2}, "shift_of_the_oxide's_bands_eV_by_distance_from_that_interface": {"4 Å": 0.12, "7 Å": 0.12, "10 Å": 0.08, "12 Å": 0.05, "15 Å": 0.03}}, "LAK": {"oxide_edges_nearest_the_defect_in_the_clean_stack_eV": {"valence": -4.11, "conduction": 0.69}, "those_edges_as_the_layer_of_defects_shifts_them_eV": {"valence": -3.98, "conduction": 0.83}, "peaks_that_it_adds_in_that_gap": [{"eV": -3.68, "state": "filled", "states_on_the_near_atoms": 0.9, "mostly_on": ["C277", "Hf115"]}, {"eV": -3.15, "state": "filled", "states_on_the_near_atoms": 1.5, "mostly_on": ["C277"]}, {"eV": -0.64, "state": "filled", "states_on_the_near_atoms": 0.5, "mostly_on": ["Hf115", "C277", "O100"]}], "bader_electrons_gained_by_the_electrode": -1.29, "bader_charges": {"C277": -2.39, "Al87": -0.2, "Hf111": 2.49, "Ti95": 1.16, "Hf115": 2.34, "Ti81": 1.45}, "their_changes_from_the_clean_stack": {"Al87": 1.03, "Hf111": 0.29, "Ti95": -0.24, "Hf115": -0.36, "Ti81": 0.16}, "spin_on_the_near_atoms_muB": 0.03, "shift_of_the_oxide's_bands_eV_by_distance_from_that_interface": {"4 Å": 0.13, "7 Å": 0.12, "10 Å": 0.09, "12 Å": 0.06, "15 Å": 0.03}}, "r²SCAN": {"oxide_edges_nearest_the_defect_in_the_clean_stack_eV": {"valence": -4.02, "conduction": 0.57}, "those_edges_as_the_layer_of_defects_shifts_them_eV": {"valence": -3.88, "conduction": 0.7}, "peaks_that_it_adds_in_that_gap": [{"eV": -3.53, "state": "filled", "states_on_the_near_atoms": 0.9, "mostly_on": ["C277", "Hf115"]}, {"eV": -3.03, "state": "filled", "states_on_the_near_atoms": 1.5, "mostly_on": ["C277"]}, {"eV": -0.62, "state": "filled", "states_on_the_near_atoms": 0.5, "mostly_on": ["Hf115", "C277", "O100"]}], "bader_electrons_gained_by_the_electrode": -1.23, "bader_charges": {"C277": -2.3, "Al87": -0.06, "Hf111": 2.42, "Ti95": 1.08, "Hf115": 2.27, "Ti81": 1.33}, "their_changes_from_the_clean_stack": {"Al87": 0.97, "Hf111": 0.28, "Ti95": -0.19, "Hf115": -0.38, "Ti81": 0.18}, "spin_on_the_near_atoms_muB": 0.02, "shift_of_the_oxide's_bands_eV_by_distance_from_that_interface": {"4 Å": 0.13, "7 Å": 0.12, "10 Å": 0.09, "12 Å": 0.06, "15 Å": 0.03}}, "PBEsol": {"oxide_edges_nearest_the_defect_in_the_clean_stack_eV": {"valence": -3.56, "conduction": 0.41}, "those_edges_as_the_layer_of_defects_shifts_them_eV": {"valence": -3.45, "conduction": 0.52}, "peaks_that_it_adds_in_that_gap": [{"eV": -3.23, "state": "filled", "states_on_the_near_atoms": 0.9, "mostly_on": ["C277", "Hf115"]}, {"eV": -2.76, "state": "filled", "states_on_the_near_atoms": 1.5, "mostly_on": ["C277"]}, {"eV": -0.53, "state": "filled", "states_on_the_near_atoms": 0.5, "mostly_on": ["Hf115", "C277", "O100"]}], "bader_electrons_gained_by_the_electrode": -1.16, "bader_charges": {"C277": -2.17, "Al87": 0.09, "Hf111": 2.3, "Ti95": 0.96, "Hf115": 2.16, "Ti81": 1.21}, "their_changes_from_the_clean_stack": {"Al87": 0.89, "Hf111": 0.25, "Ti95": -0.17, "Hf115": -0.37, "Ti81": 0.19}, "spin_on_the_near_atoms_muB": 0.0, "shift_of_the_oxide's_bands_eV_by_distance_from_that_interface": {"4 Å": 0.1, "7 Å": 0.09, "10 Å": 0.07, "12 Å": 0.04, "15 Å": 0.02}}}, "run_times": ["search of the defect's forms with the learned potential PET-MAD (276 atoms): 319 s on 16 vCPUs (AMD EPYC).", "relaxation with r²SCAN (276 atoms): 187 s on 16 vCPUs (AMD EPYC).", "single point with r²SCAN, 2 runs (276 atoms): 1,720 to 3,830 s each on 32 vCPUs (AMD EPYC).", "relaxation with r²SCAN, 5 runs (276 atoms): 1,048 to 2,321 s each on 32 vCPUs (AMD EPYC, AMD EPYC 9755, Intel Xeon).", "relaxation with r²SCAN (276 atoms): 51 s on one H100.", "relaxations with a learned potential, and not DFT (276 atoms): 8 s on one shared H100.", "single point with r²SCAN, 2 runs (276 atoms): 88 to 94 s each on one H100.", "single point with r²SCAN (276 atoms): 109 s on one H200.", "single point with HSE06, 2 runs (276 atoms): 100 to 821 s each on one H200.", "single point with HSE06 (276 atoms): 110 s on one H100.", "single point with LAK (276 atoms): 1,757 s on 32 vCPUs (AMD EPYC).", "single point with LAK (276 atoms): 100 s on one H100.", "single point with PBEsol (276 atoms): 1,761 s on 32 vCPUs (AMD EPYC).", "single point with PBEsol (276 atoms): 80 s on one H100."]}